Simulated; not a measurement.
{"formula": "Ba7Al(BO3)6", "space_group": "R-3", "property": "surface energy and work function", "of": {"face": "(1 1 -2 0)", "termination": "half a plane of O, with Ba at 0.09 Å beneath it as cut"}, "method": {"name": "r²SCAN on a slab", "program": "dft", "known_error": "In our r²SCAN tests on four faces of Fe and Ni, work functions were 0.25 to 1.0 eV too low, and Fe's mean surface energy matched measurement; other magnets' are untested."}, "notes": ["The slab was started in the crystal's magnetic order, and no other was tried at the face.", "The surface stress is rough: in our test on one face of a metal, it went from 0.8 to 1.9 N/m with the mesh and the thickness.", "The cut leaves half of one plane on each side, and a face that ends in a whole plane can have very different values.", "The cut breaks 22.3 Ba–O (2.62 to 3.08 Å) bonds per nm², for the two new faces together.", "The slab is bare and stoichiometric. A learned potential (PET-OMat) chose its cut and starting positions, from which r²SCAN relaxed it, with its middle held. A reconstruction may have been missed, and no other thickness was tried.", "The remaining notes are on the crystal's structure and ground state.", "Without a U, r²SCAN can turn an insulating oxide or halide with moments into a metal.", "r²SCAN can give a metal moments that are too large, or that the real one lacks, and can choose the wrong order."], "caution": "Some of these results are doubtful; see the notes after them.", "structure": {"cell": {"a": 13.037, "c": 9.512}, "sites": [["Ba", "3a", 0, 0, 0], ["Ba", "18f", 0.0424, 0.4725, 0.2984], ["Al", "3b", 0, 0, 0.5], ["B", "18f", 0.0587, 0.1884, 0.2575], ["O", "18f", 0.0087, 0.2535, 0.2116], ["O", "18f", 0.0351, 0.1396, 0.3917], ["O", "18f", 0.0382, 0.8637, 0.1727]], "relaxed_in": "r²SCAN", "starting_structure": "a guess, made by putting other elements into another crystal's structure, and relaxing or resizing it with learned potentials", "slab": {"atoms": 64, "thickness_A": 13.0, "surface_cell": {"a": 8.17, "b": 9.51, "gamma": 67.2}}}, "values": {"surface_energy_J_per_m2": 0.82, "work_function_eV": 4.36, "tensile_surface_stress_averaged_over_directions_N_per_m": 0.0, "outer_atoms_move_out_from_slab_middle_A": {"O": 0.43}}, "ground_state": {"method": "r²SCAN", "program": "dft", "energy_above_hull_meV_per_atom": 11, "magnetic_order": "ferromagnetic", "kind_of_order_is_decided_in_this_method": false}, "notes_on_the_results": {"notes": ["Relaxing moves O atoms by up to 1.4 Å, so the values are of a face that has rearranged, and may no longer end as it was cut.", "The slab has a gap of 0.16 eV, at whose middle the Fermi level is taken.", "Another cut of this face, which the learned potential puts about as low or lower, wasn't calculated to the end or failed a check.", "The remaining notes are on the crystal's structure and ground state.", "The magnetic order is undecided, since the lowest states are too close to rank with confidence.", "The ground state's Fermi level lies less than 0.1 eV below a gap of about 5.1 eV, with 1 hole between them for every 32 atoms. A functional without exact exchange, or a high symmetry, can spread out a carrier that the real crystal traps."]}, "run_times": {"this_property": ["The learned potential PET-OMat, first guess at the structure, which DFT may not use (32 atoms): 13 s on 4 vCPUs (AMD EPYC).", "The learned potential PET-OMat, screening and relaxations of candidate slabs, 4 runs: from 2.0 min (at most 96 atoms, 1 face) to 13 min (at most 200 atoms, 8 faces) on 16 vCPUs (AMD EPYC), summing to 30 min.", "r²SCAN relaxation in a fixed cell, 5 runs (spin-polarised, cell with vacuum): from 3.0 min (64 atoms, 20 k-points, 7 steps) to 12 min (128 atoms, 12 k-points, 14 steps) on 16 vCPUs (AMD EPYC), summing to 28 min.", "r²SCAN single point, 8 runs (spin-polarised): from 2.5 min (64 atoms, 42 k-points, cell with vacuum) to 7.0 min (128 atoms, 24 k-points, cell with vacuum) on 16 vCPUs, summing to 31 min.", "r²SCAN single point with band energies, 3 runs (spin-polarised, cell with vacuum): from 4.0 min (64 atoms, 42 k-points, bands at 17 k-points) to 10 min (128 atoms, 24 k-points, bands at 14 k-points) on 16 vCPUs (AMD EPYC), summing to 18 min.", "Together these used 29 vCPU-hours.", "These runs were for 5 cuts of its faces together."]}}